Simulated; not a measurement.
{"series": "Adatoms on Ir(111) with a quarter monolayer of N", "what_changes": "the adatom", "about": "These values are gathered from the members' own records, and the series may have further members that aren't given here. A pair of members is compared in the methods that have both. The methods disagree on it if two put it in opposite orders, each by more than any stated margin, and it's otherwise too close to tell if one is within that margin. Signs are counted likewise. A percentage is null where the mean size is within the margin. Agreement between methods doesn't show that they're right.", "quantities": [{"quantity": "barrier for hopping, in the easiest direction, in eV", "methods_and_checks": ["Plane-wave PAW in the DFT code. Sites and paths were searched on a learned potential that was corrected to each member's first method, and were converged in every semilocal one, while any hybrid's values are single points. A barrier for hopping is the highest saddle on the lowest route that was found from the adatom's lowest site to a copy of it, less that site's energy. On flat faces, mostly of metals, r²SCAN+rVV10's barriers have a median error of 26% against 87 measurements, which misses our mark of 20%. No strained, capped, alloyed or partly covered metal was among them."], "members": [{"member": "Co", "note": "Its own record lists a doubt. In r²SCAN+rVV10, PBEsol and RPBE its slab has a lower, reconstructed top layer, from which any adsorption energy counts.", "r²SCAN+rVV10": 0.769, "RPBE": 0.851}, {"member": "Cu", "note": "Its own record lists a doubt. In r²SCAN+rVV10, PBEsol and RPBE its slab has a lower, reconstructed top layer, from which any adsorption energy counts.", "r²SCAN+rVV10": 0.775, "PBEsol": 0.8, "RPBE": 0.709}, {"member": "Mo", "note": "Its own record lists a doubt. In r²SCAN+rVV10, PBEsol and RPBE its slab has a lower, reconstructed top layer, from which any adsorption energy counts.", "r²SCAN+rVV10": 0.948, "PBEsol": 1.062, "RPBE": 0.77}, {"member": "Ru", "note": "Its own record lists a doubt. In r²SCAN+rVV10, PBEsol and RPBE its slab has a lower, reconstructed top layer, from which any adsorption energy counts.", "r²SCAN+rVV10": 0.698}, {"member": "W", "note": "Its own record lists a doubt. In r²SCAN+rVV10, PBEsol and RPBE its slab has a lower, reconstructed top layer, from which any adsorption energy counts.", "r²SCAN+rVV10": 0.866, "PBEsol": 0.905, "RPBE": 0.763}, {"member": "Ir", "note": "Its own record lists a doubt. In r²SCAN+rVV10 and PBEsol its slab has a lower, reconstructed top layer, from which any adsorption energy counts."}]}, {"quantity": "adsorption energy, in eV", "methods_and_checks": ["Plane-wave PAW in the DFT code. Sites and paths were searched on a learned potential that was corrected to each member's first method, and were converged in every semilocal one, while any hybrid's values are single points. An adsorption energy is from the clean slab and the free atom, and is negative where the atom binds. Against 26 measured adsorption energies of metal atoms, nearly all on metals, r²SCAN+rVV10's median error is 26% (0.53 eV; always guessing the measured median gives 15%), and it binds too strongly in 21. That misses our mark of 10%."], "members": [{"member": "Co", "note": "Its own record lists a doubt. In r²SCAN+rVV10, PBEsol and RPBE its slab has a lower, reconstructed top layer, from which any adsorption energy counts.", "r²SCAN+rVV10": -4.168, "PBEsol": -5.064, "RPBE": -3.645}, {"member": "Cu", "note": "Its own record lists a doubt. In r²SCAN+rVV10, PBEsol and RPBE its slab has a lower, reconstructed top layer, from which any adsorption energy counts.", "r²SCAN+rVV10": -3.546, "PBEsol": -3.445, "RPBE": -2.642}, {"member": "Mo", "note": "Its own record lists a doubt. In r²SCAN+rVV10, PBEsol and RPBE its slab has a lower, reconstructed top layer, from which any adsorption energy counts.", "r²SCAN+rVV10": -5.312, "PBEsol": -6.32, "RPBE": -5.022}, {"member": "Ru", "note": "Its own record lists a doubt. In r²SCAN+rVV10, PBEsol and RPBE its slab has a lower, reconstructed top layer, from which any adsorption energy counts.", "r²SCAN+rVV10": -5.161, "PBEsol": -6.195, "RPBE": -4.658}, {"member": "W", "note": "Its own record lists a doubt. In r²SCAN+rVV10, PBEsol and RPBE its slab has a lower, reconstructed top layer, from which any adsorption energy counts.", "r²SCAN+rVV10": -7.081, "PBEsol": -7.797, "RPBE": -6.477}, {"member": "Ir", "note": "Its own record lists a doubt. In r²SCAN+rVV10 and PBEsol its slab has a lower, reconstructed top layer, from which any adsorption energy counts.", "r²SCAN+rVV10": -5.601, "PBEsol": -6.331, "RPBE": -5.322}], "agreement": {"margin": 0.02, "all methods": {"on_each_member's_sign": {"agree": 6, "disagree": 0}, "on_each_pair's_order": {"agree": 14, "disagree": 0, "too_close_to_tell": 1}}, "PBEsol against r²SCAN+rVV10": {"on_each_member's_sign": {"agree": 6, "disagree": 0}, "on_each_pair's_order": {"agree": 14, "disagree": 0, "too_close_to_tell": 1}, "mean_difference": -0.714, "mean_absolute_difference_as_percent_of_the_mean_size": 14.5, "mean_absolute_difference_in_changes_between_members_as_percent_of_their_mean_size": 30.4}, "RPBE against r²SCAN+rVV10": {"on_each_member's_sign": {"agree": 6, "disagree": 0}, "on_each_pair's_order": {"agree": 15, "disagree": 0}, "mean_difference": 0.517, "mean_absolute_difference_as_percent_of_the_mean_size": 10.1, "mean_absolute_difference_in_changes_between_members_as_percent_of_their_mean_size": 18.5}}}]}